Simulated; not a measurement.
{"formula": "Rh2GeSb", "space_group": "Pmn2_1", "property": "optical response and colour of a metal", "method": {"name": "r²SCAN", "program": "dft", "known_error": "In our tests on 21 metals, its reflectance near 633 nm missed the measured one by 4 percentage points in the median, but by 19 to 28 in copper, TiN and AuAl₂, and in an earlier test by 38 in VN."}, "notes": ["The spectrum is that of independent particles, without local fields or spin–orbit coupling. The free electrons' damping isn't calculated, but taken as 0.1 eV. The transitions between bands are smeared by 0.1 eV, and their lifetimes, which would smooth peaks and dips, are left out.", "A reflectance is a flat surface's at normal incidence, and the colour is that of its mirror reflection in daylight. They and ε are means over polarisations. The film is free-standing and has that mean ε, and the sunlight is AM1.5G. The sphere is far smaller than the wavelength, and a value for a range is a mean over photon energy.", "The lowest plasmon is taken as the first energy at which ε₁ rises through zero with an ε₂ under 2, or under 5 if that zero is sharp. The strongest peak of energy loss can lie far higher. Over 8 eV ε₁ often grazes zero, so the plasmon can be many eV wide, and another zero could have counted. Its energy hasn't been tested against measurement."], "structure": {"cell": {"a": 3.719, "b": 5.698, "c": 6.378}, "sites": [["Rh", "2a", 0, 0.238, 0], ["Rh", "2a", 0, 0.7558, 0.1015], ["Ge", "2a", 0, 0.0497, 0.3894], ["Sb", "2a", 0, 0.5626, 0.7203]], "relaxed_in": "r²SCAN", "starting_structure": "a calculated one from the Open Quantum Materials Database"}, "values": {"unscreened_plasma_energy_of_free_electrons_eV": 3.62, "least_unscreened_plasma_energy_over_polarisations_eV": 2.62, "polarisation_of_plasmon_and_onset": "along a", "lowest_plasmon_eV": 19.4, "interband_onset_eV": null, "reflectance_percent": {"450 nm": 49, "550 nm": 53, "633 nm": 52, "650 nm": 52}, "permittivity_at_633_nm": {"ε1": 11, "ε2": 23}, "interband_ε2": {"0.5 eV": 3.1, "0.75 eV": 9.0, "1 eV": 16, "1.25 eV": 19, "1.5 eV": 20, "2 eV": 24, "3 eV": 16, "5 eV": 12}, "colour_CIELAB": {"L*": 78, "a*": -1, "b*": 4, "C*": 4}, "sunlight_absorbed_by_an_opaque_piece_percent": 50, "daylight_through_a_10_nm_film_percent": 21, "width_of_hyperbolic_range_eV": 0.11, "absorption_of_a_small_sphere_in_water_um2_per_um3": {"400 to 700 nm": 12, "700 to 1350 nm": 3.1}, "mean_interband_ε2_from_800_to_2500_nm": 14}, "ground_state": {"method": "r²SCAN", "program": "dft", "energy_above_hull_meV_per_atom": 17, "magnetic_order": "none"}, "notes_on_the_results": {"notes": ["The free electrons' plasma energy is 3.62 eV (4.9 along a, 2.6 along b and 3.0 along c). The plasmon is given for light polarised along a, where the crystal conducts best. That polarisation's ε₁ first rises through zero at 0.77 eV, but with an ε₂ of 12 that is too damped to count as a plasmon. The lowest zero that is sharp, or has little loss, is the plasmon at 19.40 eV.", "Up to 8 eV, the mean ε₂ of the transitions between bands has a local peak of 24 at 2.0 eV. For light polarised along a, the ε₂ of the transitions between bands is already over 1 at 0.3 eV, the lowest energy that is looked at, so no onset is given. A clear window, in which it stays under 1 just above the plasmon, is looked for only where the plasmon lies under 5 eV.", "At 633 nm, by axis, ε is 3.6 + 25i along a, 19 + 15i along b and 11 + 31i along c. Depending on the polarisation, it reflects 55% along a, 46% along b and 57% along c, a contrast of 11 points.", "The absorption of a small sphere of it in water has no strong, clear peak between 0.5 and 5 eV, but rises to 42 μm² per μm³ by 5 eV. The sphere's plasmon needs ε₁ near −3.5 and a small ε₂.", "From 0.58 eV to 0.69 eV the crystal is hyperbolic: ε₁ is negative for one polarisation and positive for another, and in both larger in size than ε₂. The loss matters least at 0.66 eV, where ε is −17 + 12i along a, 8.4 + 5.9i along b and 19 + 15i along c. Its lower end is set by the positive ε₁, and just beyond it ε is 12 + 13i along c. Its upper end is set by the negative ε₁, and just beyond it ε is −11 + 11i along a.", "The remaining notes are on the crystal's structure and ground state.", "The crystal lies 17 meV per atom above another structure of this formula, one built by analogy with a form of Rh₂GeP, in space group P2_1/c."]}, "run_times": {"this_property": ["r²SCAN single point with independent-particle optics (8 atoms, 432 k-points, 216-point k-mesh for the optics, 125 bands, k·p interpolation between the k-points): 1.8 min on 4 vCPUs (AMD EPYC)."]}}